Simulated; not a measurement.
{"formula": "BaSr2(AsO4)2", "space_group": "R-3m", "property": "effective masses", "method": {"name": "r²SCAN without spin–orbit coupling or phonons, as the bare bands' conductivity masses, averaged over each edge's carriers at 300 K", "program": "The DFT code and BoltzTraP2 26.3.1", "known_error": "We have no test on bands as narrow as its holes', whose masses depend strongly on the functional, and whose real carriers often hop as small polarons, while in our tests the electrons' masses of 12 semiconductors were 8% off HSE06's."}, "notes": ["A carrier's mass is the harmonic mean over directions.", "The distance to the next band is the least at one k-point, among the states within 0.1 eV of the edge.", "Coordinates of k are in the reciprocal axes of the conventional cell.", "The remaining notes are on the crystal's structure and ground state.", "The gap in r²SCAN is typically 20 to 30% too narrow, by our tests."], "values": {"electron_mass_mₑ": 0.43, "electron_masses_by_direction_mₑ": {"in the ab plane": 0.45, "along c": 0.41}, "electron_density_of_states_mass_mₑ": 0.43, "effective_density_of_conduction_states_at_300_K_per_cm3": 7e+18, "conduction_bottom_at": "Γ", "distance_to_the_next_conduction_band_eV": 1.1, "hole_mass_mₑ": 5.3, "hole_masses_by_direction_mₑ": {"in the ab plane": 8.3, "along c": 3.1}, "hole_density_of_states_mass_mₑ": 8.7, "effective_density_of_valence_states_at_300_K_per_cm3": 6.4e+20, "valence_top_at": "zone-boundary point k = (0, 0, 1.5)", "distance_to_the_next_valence_band_eV": 0.0}, "structure": {"cell": {"a": 5.638, "c": 20.449}, "sites": [["Ba", "3a", 0, 0, 0], ["Sr", "6c", 0, 0, 0.2048], ["As", "6c", 0, 0, 0.4092], ["O", "6c", 0, 0, 0.3265], ["O", "18h", 0.1629, 0.8371, 0.5625]], "relaxed_in": "r²SCAN", "starting_structure": "a calculated one, made by putting other elements into a structure from the Materials Project or the Crystallography Open Database and relaxing it with the learned potential PET-OMat"}, "ground_state": {"method": "r²SCAN", "program": "dft", "energy_above_hull_meV_per_atom": 10, "magnetic_order": "none"}, "notes_on_the_results": {"notes": ["Two bands meet at the valence top."]}, "run_times": {"this_property": ["r²SCAN single point with band energies, 2 runs (13 atoms, 4×4×4 k-mesh): 7 s (bands at 12 k-points) and 10 s (bands at 40 k-points) on 4 vCPUs (AMD EPYC).", "r²SCAN single point with band energies, 4 runs (13 atoms, 4×4×4 k-mesh): from 8 s to 16 s (both of those: bands at 320 k-points) on 16 vCPUs (AMD EPYC), summing to 47 s.", "BoltzTraP2, band interpolation and Boltzmann transport (13 atoms, 10 bands, 387 irreducible k-points): 17 s on 4 vCPUs (AMD EPYC).", "Together these used 15 vCPU-minutes."]}}